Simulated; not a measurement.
{"film": "amorphous In–Ga oxide (In:Ga = 2:1)", "defect": "one added H", "method": "Plane-wave PAW DFT in VASP 6.6.1, with the potentials In_d, Ga_d_GW, Zn, O and H, at 450 eV, in a periodic amorphous cell of about 72 metal atoms, made self-consistent at the one k-point (¼, ¼, ¼). Each run begins with a rough one in PBEsol, which in a charged cell gives a BRMIX warning, as it starts from neutral atoms. Every run is a single point at a structure that r²SCAN relaxed in our DFT code, in a cell that a learned potential had quenched. A defect's structure is a minimum from a search about one site. It needn't be the lowest there, nor its charge the stable one. The cell has one defect for about 100 O, and a uniform background cancels any charge. Its O are matched to the perfect film's by the least movement, which also names any vacant site, and a distance from the defect is from the nearest of that site and its H. r²SCAN and LAK are meta-GGAs, and HSE06 is a screened hybrid. A shift is a core electron's binding energy, as XPS sees it, less its element's mean in the perfect cell. An initial-state shift has no hole, and is that of the depth of r²SCAN's 1s level, for the metals too. A shift with the hole comes from the cost in total energy of taking an electron from one atom's O 1s, In 3d, Ga 2p or Zn 2p shell and out of the cell, while the valence electrons relax, without spin, and the atoms and the other core electrons are held. That cost less the 1s level's depth is set against its mean over eight O, or two atoms of that metal, drawn at random from the perfect cell, and the difference is added to the initial-state shift. A defect's cell is aligned with the perfect one on the levels of the half of the atoms that lie furthest from the defect. The atoms described are any hydroxyl's O, the nearest metal to any H on metal and, where electrons are trapped, the nearby metal or pair of metals whose spheres gain most s electrons in r²SCAN. Beside an H, those must also match the metals that hold the electrons in our DFT code. If that leaves no O or no metal, the most changed one is added, which is that within 4 Å whose 1s level the defect moves most, up or down. In, Ga and Zn count as bonded to O within 2.65, 2.35 and 2.5 Å, and to H within 2.45, 2.2 and 2.25, and H to O within 1.3.", "film's_making": "The film is modelled by 8 cubic, periodic and stoichiometric cells of 180 atoms, with no surface and no hydrogen of their own. A learned potential cooled each from a melt, at 10 K/ps from 1,900 to 700 K, at no pressure. r²SCAN relaxed the cells to zero pressure, though a cube keeps a shear stress of about 1 GPa, and aged them: it put a vacancy (neutral, and +2) or a proton at each O, or a hydride beside each metal atom, relaxed, undid that and relaxed again, and kept any form that was over 0.04 eV lower with no O–O or metal–metal bond. A wider search can still find lower ones. A sputtered or ALD film isn't made so, and its structure may differ.", "known_errors": "An initial-state shift can have the wrong sign beside a defect: in our first 450 or so defects, r²SCAN's hole added 0.4 to 1.0 eV at a hydroxyl, and took 0.3 to 1.0 eV from a metal with trapped electrons, 0.2 ± 0.1 from a hydride's metal and 0.1 ± 0.2 from an O beside a vacancy. Beside a charged defect that was alone, with no free carriers, the shifts would be roughly 0.2 eV higher for each positive charge and lower for each negative one, which can be 100% of them, and that isn't added. The few drawn atoms leave the zero of the shifts with a hole unsure by about 0.04 eV, or 8% of a shift of 0.5 eV. In five defects' cells, a cutoff of 600 eV or four k-points moved r²SCAN's shifts by at most 0.01 eV, or 2% of their mean size. Between gases, such shifts were within about 5% of those of PySCF with all electrons, though each metal had only two or three gases. No larger cell was tried, and no second code has repeated a film.", "lab_check": "Against hydroxyls' measured O 1s shifts in eight crystalline hydroxides and oxyhydroxides, r²SCAN's were 14% (0.16 eV) off on average, mostly too small, which passes our bar of 25%. LAK's and HSE06's were 12% off. In amorphous InGaZnO₄, ZnGa₂O₄ and ZnAl₂O₄, seven separations of O 1s from a metal's line, less the same in that metal's own oxide, were 92% (0.23 eV) off in r²SCAN, which misses that bar, though the sources themselves scatter by 0.1 to 0.3 eV. The shifts of metal–metal bonds in GaSe and InSe had the right sign and were 33% too small, but are too few for a test. No shift at a vacancy or a hydride was checked.", "series": "XPS shifts: added H atoms in amorphous In–Ga oxide (In:Ga = 2:1)", "cell": {"name": "cell 4, site 80", "atoms_with_no_defect": "In48 Ga24 O108", "side_Å": 13.19, "film's_density_g/cm³": 6.44}, "charge": "−1", "hydrogen_is": "a hydroxyl", "atoms_within_4_Å_of_the_defect_or_described_below,_by_their_numbers_in_this_cell,_xyz_in_Å": "H 180: 0.00 0.00 0.00; O 108: 0.89 -0.23 -0.36; O 122: -1.64 0.67 0.89; Ga 53: 1.98 -0.75 1.14; In 18: -0.05 2.43 0.71; O 80: -1.42 -0.49 -2.24; In 17: 0.30 -1.61 -2.16; In 33: -2.80 -0.32 -0.65; In 7: 1.95 1.30 -1.88; O 129: 1.07 -2.60 1.10; O 161: 0.03 2.14 -2.20; O 92: 1.06 -0.56 2.86; O 78: -2.49 -2.24 0.54; O 99: 2.89 0.86 1.62; In 15: -0.88 0.50 3.30; Ga 65: -1.30 1.18 -3.05; O 113: 1.67 -0.37 -3.14; O 84: -0.67 -3.31 -1.46; O 137: -0.30 2.43 2.84; O 170: -1.39 -1.46 3.28; O 100: -2.04 3.34 0.51; O 90: 3.75 0.59 -1.09; O 133: 2.12 -2.82 -1.79; O 102: -2.88 1.74 -2.13; O 162: 3.58 -1.65 0.67", "about_this_form": ["This form is a minimum in r²SCAN, but not in HSE06. Relaxing it in HSE06 in our DFT code led to another structure, with a move of 0.6 Å and a formation energy about 0.1 eV lower. All values here, HSE06's included, are at r²SCAN's structure.", "In r²SCAN this form's highest filled level lies over the conduction edge or within 0.3 eV of it, so in a larger cell the band may take its electrons.", "Its H is bonded as at charge +1, and metals nearby trap the two further electrons. Except in Ga-rich films with no In, such forms nearly always lie over their site's form at +1 in HSE06, even with the Fermi level at the conduction edge."], "atoms": [{"line": "O 1s of atom 108", "is": "a hydroxyl's O", "neighbours_(and_how_many_O_each_metal_has)": "Ga at 1.93 Å (5 O), In at 2.34 Å (6 O), In at 2.40 Å (5 O); H at 0.984 Å", "from_the_defect_Å": 0.98, "in_the_perfect_film": "Ga at 1.90 Å (5 O), In at 2.12 Å (5 O), In at 2.24 Å (5 O), In at 2.26 Å (6 O)", "moved_from_there_Å": 0.67, "initial-state_shift_in_r²SCAN_eV": 1.2, "of_which_the_change_from_the_perfect_film_eV": 0.62, "shift_with_the_hole_eV": {"r²SCAN": 1.71, "LAK": 1.84, "HSE06": 1.64}}, {"line": "In 3d of atom 18", "is": "a metal with a share of the trapped electrons", "neighbours": "O at 2.14, 2.20 and 2.38 Å; nearest metal In at 3.33 Å", "from_the_defect_Å": 2.53, "in_the_perfect_film": "O at 2.08, 2.11, 2.12, 2.15 and 2.46 Å; nearest metal In at 3.30 Å", "moved_from_there_Å": 0.65, "s_electrons_gained_in_r²SCAN": 0.29, "initial-state_shift_in_r²SCAN_eV": -0.03, "of_which_the_change_from_the_perfect_film_eV": -0.6, "shift_with_the_hole_eV": {"r²SCAN": -1.19, "LAK": -1.21, "HSE06": -1.34}}], "other_atoms_within_4_Å": {"columns": "the atom (and its neighbours), its distance from the defect in Å, its initial-state shift in r²SCAN, and the change in that from the perfect film, in eV", "rows": ["O 122 (In4, was In3) 1.98 -0.32 0.07", "Ga 53 (5 O) 2.40 0.12 0.24", "O 80 (In2Ga) 2.70 -0.06 0.06", "In 17 (6 O) 2.71 -0.29 -0.36", "In 33 (6 O) 2.89 0.03 0.40", "In 7 (5 O) 3.00 0.29 0.21", "O 129 (In3Ga) 3.02 -0.27 -0.28", "O 161 (In2Ga, was In3Ga) 3.07 0.05 -0.45", "O 92 (In3Ga) 3.10 0.22 0.01", "O 78 (In3Ga, was In2Ga) 3.39 0.14 0.29", "O 99 (In2Ga) 3.42 -0.51 0.15", "In 15 (6 O, was 5 O) 3.45 0.12 -0.15", "Ga 65 (4 O) 3.52 -0.23 -0.25", "O 113 (In3) 3.58 -0.09 0.18", "O 84 (In3Ga) 3.68 -0.20 -0.16", "O 137 (In3) 3.75 -0.58 -0.28", "O 170 (In2Ga) 3.85 -0.07 -0.04", "O 100 (In3Ga) 3.95 0.29 -0.19", "O 90 (In2Ga) 3.95 -0.33 0.15", "O 133 (In3Ga) 3.96 -0.10 -0.10", "O 102 (In3Ga) 3.98 0.25 -0.10", "O 162 (InGa2) 4.00 0.02 0.07"]}, "initial-state_shifts_in_r²SCAN_of_the_cell's_107_O_other_than_a_hydroxyl's": {"mean_change_from_the_perfect_film_of_the_16_within_4_Å_eV": -0.04, "greatest_eV": {"here": 0.56, "at_the_same_sites_in_the_perfect_film": 0.6}, "number_over_+0.8_eV": {"here": 0, "at_the_same_sites_in_the_perfect_film": 0}}, "rough_addition_to_the_shifts_beside_the_defect_if_it_were_alone,_with_no_background_or_free_carriers,_as_a_point_charge_in_the_film's_calculated_static_permittivity_eV": -0.17, "mean_seconds_for_one_hole_on_16_vCPUs,_with_the_last_two_starting_from_r²SCAN's_orbitals": {"the start in PBEsol": 266, "r²SCAN": 411, "LAK": 576, "HSE06": 2386}, "run_times": ["r²SCAN ground state, with core levels and field gradients, in VASP, 2 runs (180 to 181 atoms): 633 to 1,107 s each on 16 vCPUs (AMD EPYC, Intel Xeon).", "single points with a core hole in r²SCAN, then LAK, then HSE06, in VASP, 2 runs (181 atoms): 3,424 to 3,855 s each on 16 vCPUs (AMD EPYC).", "LAK ground state, with core levels and field gradients, in VASP (181 atoms): 637 s on 16 vCPUs (Intel Xeon).", "HSE06 ground state, with core levels and field gradients, in VASP (181 atoms): 2,688 s on 16 vCPUs (Intel Xeon)."]}